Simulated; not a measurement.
{"material": "amorphous Si₇₆H₂₄ at 2.041 g/cm³", "nominal_atomic_percent": {"H": 24.0, "Si": 76.0}, "how_its_cells_were_made": "Learned potentials (NEPs) cooled 6 melts of about 118 atoms (starting temperature 1900 to 2300 K) at 4.5 to 81 K/ps, at the stated density. Of several coolings of each, the amorphous one of lowest energy was annealed by the learned potential PET-MAD. The amorphous ones were 6 from NEP89. VASP, in r²SCAN+rVV10 without spin, then relaxed each glass's atoms at 0 K. Springs hindered gas molecules from forming while it was hot. The density is an input. So fast a quench leaves far more dangling bonds than a real film has, and the composition may really crystallise or unmix.", "cell": "Number 4 of 6. One cell's values scatter about the glass's.", "atoms_in_the_cell": {"H": 28, "Si": 89}, "structure": {"method": "A learned potential's quench, last relaxed in r²SCAN+rVV10 by our DFT code.", "cubic_cell_side_angstrom": 12.717, "positions_angstrom": {"H": [[2.45, 8.48, 7.79], [12.28, 5.23, 7.07], [9.43, 0.98, 5.06], [10.26, 8.92, 6.38], [11.81, 2.57, 7.42], [10.54, 0.0, 7.63], [1.25, 8.01, 9.37], [7.37, 6.11, 6.22], [0.96, 9.76, 8.46], [11.57, 5.37, 9.17], [7.39, 4.08, 8.15], [7.94, 10.75, 5.91], [0.46, 6.33, 4.91], [8.76, 6.05, 4.64], [11.29, 11.91, 5.58], [3.08, 2.28, 8.84], [10.49, 2.74, 4.07], [12.34, 8.55, 7.55], [6.33, 1.59, 6.87], [7.65, 8.2, 4.97], [0.66, 11.98, 6.59], [9.89, 5.55, 7.06], [9.31, 2.49, 9.19], [11.1, 5.26, 4.99], [7.37, 11.87, 7.65], [9.65, 4.72, 10.11], [8.43, 3.95, 4.73], [10.28, 7.55, 8.47]], "Si": [[12.24, 5.79, 10.43], [0.93, 5.63, 0.88], [5.94, 1.97, 9.96], [7.35, 3.27, 1.65], [8.3, 8.53, 0.31], [9.71, 1.51, 10.25], [3.2, 12.54, 11.86], [4.34, 1.82, 3.08], [10.94, 7.97, 2.95], [11.84, 9.6, 11.14], [6.8, 4.13, 9.53], [1.38, 2.89, 11.15], [3.15, 3.46, 12.49], [5.34, 7.77, 9.3], [8.18, 0.88, 4.23], [6.93, 7.52, 6.09], [0.4, 12.44, 9.57], [8.44, 5.1, 10.91], [9.12, 6.49, 3.28], [5.21, 3.66, 4.24], [5.04, 1.82, 7.61], [4.63, 7.65, 5.84], [12.48, 4.16, 12.03], [7.07, 0.08, 0.66], [5.59, 11.0, 1.34], [5.69, 1.77, 1.17], [4.66, 5.28, 12.1], [3.95, 3.48, 6.17], [11.23, 7.39, 11.72], [2.5, 2.84, 2.02], [4.81, 8.96, 11.23], [12.47, 12.68, 0.78], [4.36, 10.96, 8.28], [8.93, 3.99, 0.18], [8.89, 0.32, 2.07], [4.14, 8.91, 3.96], [10.73, 1.4, 1.2], [12.09, 10.41, 0.55], [9.98, 10.48, 9.97], [0.57, 2.42, 7.25], [4.06, 12.58, 4.47], [2.88, 5.4, 8.77], [1.02, 10.25, 9.87], [1.91, 7.41, 12.46], [1.65, 5.43, 4.88], [1.87, 9.32, 3.36], [10.21, 4.97, 1.87], [3.35, 5.76, 6.46], [11.52, 11.35, 4.22], [7.43, 3.1, 4.02], [1.61, 3.17, 5.35], [1.94, 3.26, 8.95], [1.57, 6.8, 10.16], [10.61, 2.7, 12.06], [0.36, 12.71, 3.04], [0.69, 2.27, 3.35], [4.63, 5.42, 2.77], [1.04, 0.66, 11.62], [11.16, 5.87, 6.35], [7.75, 11.1, 10.59], [7.67, 11.28, 4.55], [12.43, 9.15, 4.36], [3.67, 0.03, 6.9], [5.53, 10.87, 3.73], [6.71, 10.83, 8.5], [6.63, 9.9, 12.28], [1.53, 9.42, 0.99], [4.55, 1.77, 11.85], [9.28, 8.43, 9.14], [6.25, 5.16, 1.07], [10.08, 9.54, 1.5], [8.98, 7.35, 11.17], [5.1, 7.64, 2.33], [7.65, 0.64, 11.07], [4.16, 7.43, 0.14], [2.36, 5.07, 2.66], [11.57, 8.2, 6.32], [4.98, 5.51, 9.77], [3.23, 11.21, 1.04], [1.36, 0.26, 7.47], [7.33, 7.12, 1.87], [10.82, 12.49, 9.09], [11.66, 6.65, 1.21], [7.22, 8.59, 8.12], [2.35, 11.62, 3.21], [9.49, 11.06, 3.08], [11.24, 3.04, 2.82], [3.9, 8.75, 7.71], [3.34, 10.68, 10.41]]}}, "density": {"method": "It's an input.", "g_per_cm3": 2.04}, "pressure": {"method": "The static pressure at that density, in r²SCAN+rVV10 by our DFT code.", "known_error": "It was within 1.5 GPa of VASP's in 19 films. It depends on the quench, and isn't a prediction of a deposited film's stress.", "gpa": 1.9}, "thermal_conductivity": {"method": "Calculated by the harmonic theory of Allen and Feldman, in r²SCAN+rVV10 without spin, by our plane-wave PAW DFT code. That relaxed the cell's atoms again at its volume, to 0.003 eV/Å, and found its force constants by perturbation theory, at 500 eV and the k-point (¼, ¼, ¼). They were interpolated to 4×4×4 wavevectors, with the long-ranged forces of the Born charges. A mode's diffusivity sums its couplings to the others by the heat flux, and we gave that sum's delta function a Gaussian's standard deviation of 1.2 meV, which is four spacings of the lower half of the modes. The modes have Bose–Einstein statistics, and the structure is frozen at every temperature. Anharmonicity, the long free paths of sound waves, any electrons' heat and a film's interfaces are left out.", "known_error": "It failed its check, and can read far too low. For 17 films of silicon nitride, silicon and carbon at room temperature, it gave a median 0.7 of the measured value, and 0.4 to 1.0 for eight in ten. It told them apart no better than one constant does. Hydrogenated silicon came out at a third of the measured value, and a bulk diamond-like carbon at under a tenth. Three carbon films read 0.8 to 1.5 at room temperature, and 0.4 to 0.9 at 100 K.", "cautions": ["Some of these results are doubtful; see the notes after them."], "at_300_k_w_per_m_k": 0.572, "along_x_y_and_z_at_300_k_w_per_m_k": [0.641, 0.623, 0.453], "by_temperature_w_per_m_k": {"100 K": 0.351, "150 K": 0.452, "200 K": 0.512, "250 K": 0.549, "300 K": 0.572, "400 K": 0.599, "500 K": 0.613, "600 K": 0.621}, "notes_on_the_results": {"cautions": ["In this cell, halving or doubling the Gaussian changes the value at 100 K by 13%."]}}, "dielectric_response": {"method": "Perturbation theory in r²SCAN+rVV10 by our DFT code, on a shifted 2×2×2 mesh, with the ions' part from the harmonic modes at Γ. One soft mode can dominate that part in a cell.", "known_error": "These weren't checked against measurements, and defect levels in a quenched cell's gap can inflate them. In 16 cells the electronic constant was a median 7% above that of a method in VASP, and the static one 11%.", "electronic_dielectric_constant": 11.0, "static_dielectric_constant": 11.7, "mean_born_charges_e": {"H": -0.56, "Si": 0.18}}, "run_times": ["r²SCAN+rVV10 relaxation, perturbation theory with a field and Allen–Feldman sums in our DFT code (117 atoms): 1,634 s on 16 vCPUs (AMD EPYC)."]}